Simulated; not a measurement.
{"formula": "MnF2", "space_group": "P4_2/mnm", "property": "sound speeds, the Debye temperature, and rough estimates of the thermal conductivity", "method": {"name": "Christoffel's equation for sound, starting from the crystal as relaxed in rVV10", "program": "VASP 6.6.1", "run_in": "rVV10", "by_quantity": ["Debye temperature, longitudinal speed of sound, transverse speed of sound: rVV10, from the elastic constants"], "in_general": "The elastic constants, from strained cells in the ground state's own method, give the speeds and the Debye temperature. Cahill's model gives the conductivity of a glass, and Slack's formula a rough one for the crystal, with no scattering calculated and the anharmonicity guessed from Poisson's ratio. In our test on 51 measured crystals, with r²SCAN's elastic constants, Slack's was typically off by a factor of 2.6, either way. The ground state's own program gives the stresses. Our own scripts fit the elastic constants to them, and apply the published formulas."}, "structure": {"cell": {"a": 4.895, "c": 3.329}, "sites": [["Mn", "2a", 0, 0, 0], ["F", "4f", 0.303, 0.303, 0]], "relaxed_in": "rVV10", "starting_structure": "a measured one from the Crystallography Open Database"}, "values": {"longitudinal_sound_speed_of_a_polycrystal_in_km/s": 5.65, "shear_sound_speed_of_a_polycrystal_in_km/s": 2.48, "Debye_mean_of_the_sound_speeds_in_km/s": 2.7, "highest_sound_speed_in_any_direction_in_km/s": 6.4, "lowest_sound_speed_in_any_direction_in_km/s": 1.24, "acoustic_impedance_of_a_polycrystal_in_MRayl": 21.8, "Debye_temperature_from_the_elastic_constants_in_K": 339, "least_lattice_thermal_conductivity_at_300_K_by_Cahill's_model_in_W/(m_K)": 0.92, "lattice_thermal_conductivity_at_300_K_by_Slack's_formula_in_W/(m_K)": 1.5}, "notes_on_the_results": {"notes": ["Sound, from the elastic constants by VASP's rVV10: in a polycrystal 5.65 km/s lengthwise and 2.48 in shear, from a bulk modulus of 91.6 GPa, a shear modulus of 23.8 GPa and a density of 3.87 g/cm³. Its acoustic impedance is 21.8 MRayl.", "The three waves' speeds in km/s are 5.06, 4.11 and 2.53 along a; 6.36, 2.53 and 2.53 along c. Over all directions they range from 1.24 to 6.40.", "Debye temperature: 339 K, from a mean speed of 2.70 km/s, which is over the single crystal's directions and weights the slowest waves most.", "Cahill's model gives 0.92 W/(m K) at 300 K for the conductivity that its lattice would have as a glass, which is roughly the least that it could have.", "Slack's formula gives 1.5 W/(m K) at 300 K, for 6 atoms in the primitive cell and a Grüneisen parameter of 2.41, which is only guessed from Poisson's ratio, 0.38. No scattering of phonons was calculated."]}, "run_times": {"this_calculation": ["The learned potential PET-OMat, finite-difference Hessian to precondition DFT's relaxation, 5 runs (6 atoms): 8 to 10 s each on 4 vCPUs (AMD EPYC), summing to 46 s.", "VASP, rVV10 relaxation in a fixed cell for the elastic constants, 5 runs (6 atoms, 216 k-points, spin-polarised): from 72 s (2 steps) to 16 min (10 steps) on 16 vCPUs (AMD EPYC), summing to 26 min.", "Together these used 6.9 vCPU-hours."]}}